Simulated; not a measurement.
{"formula": "Fe5B2", "space_group": "Cmmm", "property": "electric field gradients and quadrupole couplings", "method": {"name": "r²SCAN", "program": "dft", "known_error": "In our tests on 74 crystals, none a known magnet or with a U, 83 quadrupole couplings lay typically 10% from the measured ones, but small ones can be far off, and in four salts with nearly degenerate d orbitals Fe's Mössbauer splittings were mostly 1.6 to 3 times too large."}, "notes": ["The gradients are for atoms at rest. Vzz is the tensor's principal value of largest size. A coupling is the size of eQVzz/h, for the isotope's tabulated quadrupole moment Q (Stone, IAEA, INDC(NDS)-0833, 2021). A site's number counts its element's sites in the structure's order.", "The gradients are those of the magnetic state, whose order, uneven filling of the orbitals or slight distortion can give a site a gradient or an asymmetry that the structure's symmetry forbids. Where it makes a site's atoms differ, the largest is given. An NQR line leaves out the hyperfine field of that order, which would split it.", "The remaining notes are on the crystal's structure and ground state.", "r²SCAN puts the magnetic metals Cr, Fe and Co too low in energy beside many of their compounds, so one that has been made can seem unstable, most of all where that element is among its competing phases.", "r²SCAN can give a metal moments that are too large, or that the real one lacks, and can choose the wrong order."], "caution": "Some of these results are doubtful; see the notes after them.", "structure": {"cell": {"a": 2.9, "b": 16.402, "c": 2.862}, "sites": [["Fe", "2a", 0, 0, 0], ["Fe", "4i", 0, 0.1797, 0], ["Fe", "4j", 0, 0.4138, 0.5], ["B", "4j", 0, 0.2805, 0.5]], "relaxed_in": "r²SCAN", "starting_structure": "a calculated one from the Alexandria database"}, "values": {"sites": {"Fe1": {"Vzz_1e21_V_per_m2": 1.39, "asymmetry": 0.13}, "Fe2": {"Vzz_1e21_V_per_m2": -1.54, "asymmetry": 0.07}, "Fe3": {"Vzz_1e21_V_per_m2": -1.78, "asymmetry": 0.07}, "B": {"Vzz_1e21_V_per_m2": 0.33, "asymmetry": 0.65, "Vzz_axis": "along c", "isotope": "11B", "quadrupole_coupling_size_MHz": 0.32, "highest_NQR_line_MHz": 0.171}}}, "ground_state": {"method": "r²SCAN", "program": "dft", "energy_above_hull_meV_per_atom": 21, "magnetic_order": "ferromagnetic"}, "notes_on_the_results": {"notes": ["By Löwdin's projections, B's p orbital along the axis of Vzz holds 0.94 electrons, and the two across it 0.95 each on average. These counts move charge from anions to cations, so they compare only between sites with like neighbours, and to about 0.03 electron. In our tests an imbalance of under 0.2 electron followed the gradient poorly.", "At Fe1, Fe2 and Fe3, a coarser mesh of k-points may change the gradient by up to a quarter, or by 0.04 × 10²¹ V/m² where it is small."]}, "run_times": {"this_property": ["r²SCAN single point with electric field gradients, 2 runs (7 atoms, spin-polarised): 34 s (2,750 k-points) and 64 s (5,760 k-points) on 16 vCPUs (AMD EPYC).", "r²SCAN single point (7 atoms, 1,260 k-points, spin-polarised): 32 s on 16 vCPUs (AMD EPYC).", "Together these used 35 vCPU-minutes."]}}